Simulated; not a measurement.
{"formula": "AgBiW2O8", "space_group": "I-4", "property": "refractive index and optical absorption", "method": {"name": "r²SCAN by independent particles, moved to HSE06's gap, without excitons, local fields, phonons or spin–orbit coupling", "program": "dft", "known_error": "In our tests on 54 crystals with direct gaps over 1.2 eV, it missed the refractive index measured below the gap by 3% on average, while Abbe numbers were about a quarter too high, and absorption near the edge was often only half the measured."}, "notes": ["If p, d or f levels of Bi and W form a band edge, spin–orbit coupling mixes them, which can brighten a weak or forbidden transition, though not one that parity forbids, and can shrink the spread between polarisations.", "The onsets share the error of HSE06's gap. In our tests on 25 oxides of early transition metals to which it gave 2 to 4 eV, HSE06 missed the measured gap, mostly an edge of absorption, by 0.4 eV on average, and was usually too wide.", "Coordinates of k are in the reciprocal axes of the conventional cell.", "The remaining notes are on the crystal's structure and ground state.", "r²SCAN puts Cu's and Ag's filled d levels too high, so such a compound's gap is typically 0.8 to 1.5 eV too narrow, and can close.", "With spin–orbit coupling a gap in r²SCAN is usually too narrow, so it needn't be nearer the real one than the gap without."], "caution": "Some of these results are doubtful; see the notes after them.", "structure": {"cell": {"a": 5.311, "c": 11.467}, "sites": [["Ag", "2a", 0, 0, 0], ["Bi", "2c", 0, 0.5, 0.25], ["W", "2b", 0, 0, 0.5], ["W", "2d", 0, 0.5, 0.75], ["O", "8g", 0.1457, 0.237, 0.4116], ["O", "8g", 0.1592, 0.7371, 0.8331]], "relaxed_in": "r²SCAN", "starting_structure": "a calculated one from the Open Quantum Materials Database"}, "values": {"refractive_index_at_long_wavelengths": 2.21, "electronic_permittivity": 4.89, "refractive_index_at_589_nm": 2.28, "refractive_index_at_589_nm_by_polarisation": {"across c": 2.31, "along c": 2.22}, "birefringence_at_long_wavelengths": 0.071, "birefringence_at_589_nm": 0.085, "abbe_number": 25, "onset_of_direct_absorption_at_1_per_μm_eV": 4.0, "onset_above_band_gap_eV": 0.12, "onset_of_direct_absorption_at_10_per_μm_eV": 4.43, "direct_absorption_at_589_nm_per_μm": 0, "efficiency_of_an_ideal_solar_cell_0.5_μm_thick_by_direct_absorption_percent": 0.0}, "ground_state": {"method": "r²SCAN", "program": "dft", "energy_above_hull_meV_per_atom": 11, "magnetic_order": "none"}, "notes_on_the_results": {"notes": ["Every transition is moved up by 1.15 eV, which makes the least direct gap 4.00 eV, as in HSE06. The band gap in HSE06 is 3.88 eV, and without phonons nothing is absorbed between the two.", "The transition across r²SCAN's least direct gap, at a point near k = (0.5, 0, 0), is weak: its Kane energy 2|p|²/m is 0.09 eV, as a mean over polarisations (0.11 across c and 0.04 along c). The first transition at that point whose mean Kane energy is 1 eV or more lies 1.25 eV higher.", "Some polarisation reaches 1 per μm at 4.00 eV, and at 4.17 eV all of them do, a spread of 0.17 eV. By axis, it is first reached at 4.00 eV across c and 4.17 eV along c.", "Up to 11 eV, the mean ε₂, smoothed by 0.1 eV, has peaks of 5.5 at 5.3 eV, 6.1 at 7.8 eV and 6.1 at 9.0 eV.", "Spin–orbit coupling, which is left out, narrows the least direct gap by 0.68 eV, and may move the onsets by as much.", "The remaining notes are on the crystal's structure and ground state.", "The crystal lies 11 meV per atom above another structure of this formula, one from the Materials Project in space group C2/m."]}, "run_times": {"this_property": ["HSE06 single point with band energies (12 atoms, 75 k-points, bands at 8 k-points): 22 s on 16 vCPUs (AMD EPYC).", "r²SCAN single point with independent-particle optics (12 atoms, 128 k-points, 101 bands, k·p interpolation between the k-points): 56 s on 4 vCPUs (AMD EPYC).", "r²SCAN single point with independent-particle optics (12 atoms, 128 k-points, 1 k-point for the optics, 30 empty bands): 21 s on 4 vCPUs (AMD EPYC).", "Together these used 11 vCPU-minutes."]}}